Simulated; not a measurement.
{"formula": "BaCaCu2P2", "space_group": "P-3m1", "property": "plasma frequency and Fermi velocity", "method": {"name": "r²SCAN", "program": "The DFT code and BoltzTraP2 26.3.1", "known_error": "In our tests on 28 metals, its plasma frequencies missed the measured ones by 13% in the median and were mostly too high, most of all in the magnets Fe and FeSn, at 1.7 and 2.6 times the measured."}, "notes": ["BoltzTraP2 interpolated the bands from 1411 irreducible k-points. The sums over the Fermi surface are at 300 K, without spin–orbit coupling. The plasma frequency is Drude's, unscreened. All electrons are taken to have one mean free path λ, which isn't calculated. Correlations that make electrons heavier are left out."], "caution": "Some of these results are doubtful; see the notes after them.", "values": {"plasma_frequency_eV": 1.45, "rms_fermi_velocity_1e5_m_per_s": 3.11, "resistivity_times_mean_free_path_1e-16_ohm_m2": 84.6, "lowest_plasma_frequency_eV": 0.65, "highest_plasma_frequency_eV": 1.71, "resistivity_times_mean_free_path_along_best_axis_1e-16_ohm_m2": 62.3, "resistivity_times_mean_free_path_along_worst_axis_1e-16_ohm_m2": 299}, "structure": {"cell": {"a": 4.097, "c": 8.537}, "sites": [["Ba", "1a", 0, 0, 0], ["Ca", "1b", 0, 0, 0.5], ["Cu", "2d", "1/3", "2/3", 0.2768], ["P", "2d", "1/3", "2/3", 0.7261]], "relaxed_in": "r²SCAN", "starting_structure": "a calculated one from the Open Quantum Materials Database"}, "ground_state": {"method": "r²SCAN", "program": "dft", "energy_above_hull_meV_per_atom": 5, "magnetic_order": "none"}, "notes_on_the_results": {"notes": ["The plasma frequency is 1.71 eV in the ab plane and 0.65 along c, with a root mean square of 1.45. On their own k-mesh, these sums have 0.17 states per eV and atom at the Fermi level.", "The resistivity times λ is 62.3 × 10⁻¹⁶ Ω m² in the ab plane and 299 along c, with a harmonic mean of 84.6.", "In this method it has few carriers, whose number rests on a slight overlap of the bands, so these figures are only rough."]}, "run_times": {"this_property": ["r²SCAN single point with band energies, 2 runs (6 atoms, 450 k-points): 16 s (bands at 84 k-points) and 23 s (bands at 202 k-points) on 4 vCPUs (AMD EPYC).", "r²SCAN single point with band energies, 5 runs (6 atoms, 450 k-points): from 9 s (bands at 512 k-points) to 18 s (bands at 1,411 k-points) on 16 vCPUs (AMD EPYC), summing to 64 s.", "BoltzTraP2, band interpolation and Boltzmann transport, 4 runs (6 atoms, 5 bands): from 4 s (84 irreducible k-points) to 17 s (1,411 irreducible k-points) on 4 vCPUs (AMD EPYC), summing to 32 s.", "Together these used 22 vCPU-minutes."]}}